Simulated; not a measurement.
{"formula": "Sr4TiN4", "space_group": "P-1", "property": "elastic stiffness", "method": {"name": "r²SCAN, from the stresses under strains of about 1% with the atoms relaxed, at 0 K", "program": "dft", "known_error": "In our tests of r²SCAN on semiconductors and insulators without moments, the bulk modulus was typically 6% from the measured one (167 crystals), and the shear modulus 4%, mostly too high (57)."}, "notes": ["The constants are the independent ones, in Voigt's notation, with x along a and y in the plane of a and b.", "The first three moduli are a polycrystal's, as Hill's means of Reuss's and Voigt's bounds, and they give the sound speeds and the Debye temperature. The hydrostatic bulk modulus is a single crystal's, in the limit of zero pressure. The minimum conductivity is Cahill's estimate of what vibrations alone would carry in the same solid fully disordered, at high temperature, and isn't the crystal's.", "An elastically stable crystal can still have unstable vibrations.", "The remaining notes are on the crystal's structure and ground state.", "The gap in r²SCAN is typically 20 to 30% too narrow, by our tests."], "structure": {"cell": {"a": 6.306, "b": 6.431, "c": 9.255, "alpha": 72.45, "beta": 80.3, "gamma": 67.82}, "sites": [["Sr", "2i", 0.2185, 0.4331, 0.3379], ["Sr", "2i", 0.2258, 0.9601, 0.1173], ["Sr", "2i", 0.2686, 0.7787, 0.5297], ["Sr", "2i", 0.2758, 0.5091, 0.9321], ["Ti", "2i", 0.2747, 0.1539, 0.7448], ["N", "2i", 0.0372, 0.2905, 0.8876], ["N", "2i", 0.0956, 0.1785, 0.583], ["N", "2i", 0.4645, 0.3494, 0.6913], ["N", "2i", 0.4684, 0.8365, 0.8507]], "relaxed_in": "r²SCAN", "starting_structure": "a calculated one from the Materials Project"}, "values": {"bulk_modulus_GPa": 78.8, "shear_modulus_GPa": 34.8, "young_modulus_GPa": 91.0, "poisson_ratio": 0.31, "elastically_stable": true, "elastic_constants_GPa": {"C11": 132, "C12": 53.7, "C13": 49.0, "C22": 143, "C23": 59.6, "C33": 116, "C44": 39.6, "C55": 35.8, "C66": 42.3, "C14": -6.4, "C15": 9.0, "C16": -12.0, "C24": 11.5, "C25": 14.8, "C26": 5.8, "C34": -10.7, "C35": -12.5, "C36": 3.5, "C45": -6.6, "C46": 3.1, "C56": 1.0}, "density_g_per_cm3": 4.56, "hydrostatic_bulk_modulus_GPa": 78.2, "bulk_modulus_bounds_GPa": [78.2, 79.4], "shear_modulus_bounds_GPa": [30.8, 38.7], "universal_anisotropy_index": 1.3, "bulk_over_shear_modulus": 2.27, "young_moduli_along_x_y_z_GPa": [96.1, 82.3, 64.2], "linear_compressibilities_along_x_y_z_per_TPa": [4.5, 3.06, 5.22], "longitudinal_sound_speed_km_per_s": 5.24, "transverse_sound_speed_km_per_s": 2.76, "mean_sound_speed_km_per_s": 3.09, "debye_temperature_K": 348, "minimum_lattice_thermal_conductivity_W_per_m_K": 0.86}, "ground_state": {"method": "r²SCAN", "program": "dft", "energy_above_hull_meV_per_atom": 0, "magnetic_order": "none"}, "run_times": {"this_property": ["r²SCAN relaxation in a fixed cell for the elastic constants, 13 runs (18 atoms, 60 k-points): from 13 s (1 step) to 31 s (5 steps) on 16 vCPUs (AMD EPYC), summing to 4.9 min."]}}